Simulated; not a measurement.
{"formula": "Ca5SeS4", "space_group": "C2/m", "property": "point defect", "of": {"defect": "F on S's site", "site": ["S", "4i", 0.4006, 0, 0.0993]}, "method": {"name": "r²SCAN supercell at one k-point, searched from several starting structures in PBEsol, corrected for its size, and set against HSE06's band edges", "program": "VASP 6.6.1, with our DFT code for the band edges and the permittivity, and pydefect 0.10.1 for the correction"}, "notes": ["Charges from +1 to −1 were calculated, in a supercell of 50 atoms whose images lie 10.0 Å apart. There, at one mean-value k-point, away from Γ, VASP relaxed eleven defect structures with PBEsol, and then, with r²SCAN, the best at each charge that the defect held. A relaxation stops, often at its first step in the second functional, once it is predicted to gain under 4 meV more in the first or 8 meV in the second, and that gain is counted. One that runs out of steps may have up to 50 meV left. The size correction (after Kumagai and Oba) uses a static permittivity of 10.9 to 11.0 by axis. Of two sites it is on the one that is lowest at a charge of +1, by 0.00 eV in PBEsol. Its other charges were started only there, and on another site its levels may differ.", "The remaining notes are on the crystal's structure and ground state.", "The gap in r²SCAN is typically 20 to 30% too narrow, by our tests."], "caution": "Some of these results are doubtful; see the notes after them.", "values": {"host_band_gap_eV": 3.23, "stable_charges": [1, 0], "transition_levels": [{"charges": "+1/0", "above_valence_band_eV": 3.18, "below_conduction_band_eV": 0.05, "kind": "shallow donor"}], "formation_energy_with_fermi_level_at_valence_band_top_eV": {"+1": -1.94, "0": 1.24}, "formation_energy_with_fermi_level_in_mid_gap_eV": -0.33, "growth_for_these_energies": {"favours_the_defect": "most", "chemical_potentials_from_elements_at_0_K_eV": {"F": -6.37, "S": -4.92}, "in_equilibrium_with": ["the phases into which the crystal would decompose, in its place", "elemental Ca", "solid CaS from the Materials Project", "solid CaF₂ from the Materials Project"]}}, "structure": {"cell": {"a": 13.471, "b": 4.06, "c": 9.952, "beta": 119.5}, "sites": [["Ca", "2a", 0, 0, 0], ["Ca", "4i", 0.2022, 0, 0.805], ["Ca", "4i", 0.3968, 0, 0.6038], ["Se", "2c", 0, 0, 0.5], ["S", "4i", 0.2004, 0, 0.298], ["S", "4i", 0.4006, 0, 0.0993]], "relaxed_in": "r²SCAN", "starting_structure": "a calculated one from the Alexandria database"}, "ground_state": {"method": "r²SCAN", "program": "our DFT code", "energy_above_hull_meV_per_atom": 6, "magnetic_order": "none"}, "notes_on_the_results": {"notes": ["Aligned by the mean electrostatic potential, HSE06's valence-band top lies 0.36 eV below r²SCAN's, and its conduction-band bottom 0.21 eV above r²SCAN's, whose gap is 2.66 eV with the supercell's settings. Unless it is said below, a deep level stays put while those edges move, so its depth changes by that edge's shift.", "The level (+1/0) is shallow: no deeper state of its electron was found by a search that began in PBEsol, and a hydrogen-like model with a calculated band mass of 0.42 free-electron masses binds it by roughly 0.048 eV.", "At a charge of +1, it has 3 Ca at 2.38 to 2.52 Å, where S had 6 Ca at 2.83 to 2.87 Å (of which 3 Ca are now 3.45 to 3.53 Å away), and lies 0.7 Å off the site.", "These energies put the crystal 6 meV per atom above its competing phases of other formulas, which is within the functional's error, so it is taken as level with them, which narrows the chemical potentials' range or fixes them.", "At a charge of −1 the extra electrons spread widely from each of the search's usual starting structures that settled in PBEsol, whose conduction band lies too low. So four distorted starting structures were relaxed again at a k-point where that band lies 0.67 eV higher. None gave a settled structure with those electrons localised in the gap. A DX centre isn't ruled out.", "F₂ is taken as no richer than at 1000 K and 1 bar, and all else is at 0 K. With the Fermi level less than 1.94 eV above the valence-band top its energy is below zero, so it would form until it had pushed the Fermi level back.", "Only the nearest neighbours are listed, so longer bonds may be left out. HSE06 often makes so wide a gap too narrow, by a few tenths of an eV or, in the widest, by over 2 eV, so levels may lie further from one edge or both than is given, and one just inside the true gap may be missed. The edges' error also passes into the formation energies of charged states, and of those with a shallow or localised carrier."], "on_the_method": {"known_error": "Twenty donors' levels were 0.15 eV from measured ones on average, but the seven deeper than 0.1 eV were 0.4 off and the worst 1.4; formation energies were 0.5 eV off for Schottky and Frenkel pairs, nearly all in halides, and a like calculation of neutral oxygen vacancies was 0.8 eV off."}}, "run_times": {"this_property": ["Our DFT code, r²SCAN single point (10 atoms, 48 k-points): 5 s on 4 vCPUs (AMD EPYC).", "Our DFT code, HSE06 single point with band energies (10 atoms, 54 k-points, bands at 2 k-points): 95 s on 16 vCPUs (AMD EPYC).", "Our DFT code, r²SCAN single point with band energies (10 atoms, 108 k-points, bands at 4 k-points): 15 s on 4 vCPUs (AMD EPYC).", "Our DFT code, r²SCAN DFPT Γ-point phonons, permittivity and Born charges with their ground state (10 atoms, 48 k-points, further k-points of its own for the field's response): 38 s on 16 vCPUs (AMD EPYC).", "pydefect, finite-size charge corrections, 10 runs: 2 to 4 s each on 4 vCPUs (Intel Xeon), summing to 24 s.", "Its runs, timed or not, include those on the perfect crystal, and any on an element, but not those behind its hull of competing phases."]}}